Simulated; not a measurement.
{"formula": "SrLaInO4", "space_group": "Pca2_1", "property": "point defect", "of": {"defect": "O vacancy", "site": ["O", "4a", 0.0281, 0.46, 0.7804]}, "method": {"name": "r²SCAN supercell at one k-point, searched from several starting structures in PBEsol, corrected for its size, and set against HSE06's band edges", "program": "VASP 6.6.1, with our DFT code for the band edges and the permittivity, and pydefect 0.10.1 for the correction", "known_error": "Seven anion vacancies' levels were 0.6 eV from measured ones on average; formation energies were 0.5 eV off for Schottky and Frenkel pairs, nearly all in halides, and a like calculation of neutral oxygen vacancies was 0.8 eV off."}, "notes": ["The remaining notes are on the crystal's structure and ground state.", "The gap in r²SCAN is typically 20 to 30% too narrow, by our tests."], "caution": "Some of these results are doubtful; see the notes after them.", "structure": {"cell": {"a": 12.557, "b": 5.945, "c": 5.86}, "sites": [["Sr", "4a", 0.1477, 0.2067, 0], ["La", "4a", 0.146, 0.6932, 0.4808], ["In", "4a", 0.0005, 0.2461, 0.4895], ["O", "4a", 0.0281, 0.46, 0.7804], ["O", "4a", 0.0324, 0.9511, 0.69], ["O", "4a", 0.1696, 0.3008, 0.4138], ["O", "4a", 0.1744, 0.7756, 0.0823]], "relaxed_in": "r²SCAN", "starting_structure": "a calculated one from the Materials Project"}, "values": {"host_band_gap_eV": 4.31, "stable_charges": [2, 1, 0], "further_charges_may_be_stable": true, "transition_levels": [{"charges": "+2/+1", "above_valence_band_eV": 2.46, "below_conduction_band_eV": 1.85}, {"charges": "+1/0", "above_valence_band_eV": 2.7, "below_conduction_band_eV": 1.61}], "formation_energy_with_fermi_level_at_valence_band_top_eV": {"+2": -3.55, "+1": -1.09, "0": 1.61}, "formation_energy_with_fermi_level_in_mid_gap_eV": 0.76, "growth_for_these_energies": {"favours_the_defect": "most", "chemical_potentials_from_elements_at_0_K_eV": {"O": -3.25}, "in_equilibrium_with": ["the phases into which the crystal would decompose, in its place", "elemental In", "solid SrO from the Materials Project", "solid SrIn₂O₄ from the Materials Project"]}, "opposite_growth": {"chemical_potentials_from_elements_at_0_K_eV": {"O": -1.1}, "in_equilibrium_with": ["the phases into which the crystal would decompose, in its place", "O₂ gas at 1000 K and 1 bar"], "adds_to_formation_energy_eV": 2.15}, "unpaired_electrons": {"+2": 0, "+1": 1, "0": 0}, "capture_of_a_carrier": {"charge_before": 1, "captures": "hole", "zero_phonon_line_eV": 2.46, "relaxation_energy_eV": 0.97, "mean_phonon_energy_meV": 44, "huang_rhys_factor": 21.9, "classical_barrier_to_nonradiative_capture_eV": 0.57, "emission_peak_if_radiative_eV": 1.49, "emission_width_at_300_K_eV": 0.59}}, "ground_state": {"method": "r²SCAN", "program": "our DFT code", "energy_above_hull_meV_per_atom": 35, "magnetic_order": "none"}, "notes_on_the_results": {"notes": ["Charges from +2 to 0 were calculated, in a supercell of 112 atoms whose images lie 11.9 Å apart. There, at one mean-value k-point, away from Γ, VASP relaxed eight defect structures with PBEsol, and then, with r²SCAN, the best at each charge that the defect held. A relaxation stops, often at its first step in the second functional, once it is predicted to gain under 4 meV more in the first or 8 meV in the second, and that gain is counted. One that runs out of steps may have up to 50 meV left. The size correction (after Kumagai and Oba) uses a static permittivity of 17.6 to 17.9 by axis. Of three sites it is on the one that is lowest at a charge of +2, by 0.33 and 0.37 eV in PBEsol. Its other charges were started only there, and on another site its levels may differ. Of the four sites that O has, only three were calculated.", "Aligned by the mean electrostatic potential, HSE06's valence-band top lies 0.64 eV below r²SCAN's, and its conduction-band bottom 0.17 eV above r²SCAN's, whose gap is 3.50 eV with the supercell's settings. Unless it is said below, a deep level stays put while those edges move, so its depth changes by that edge's shift.", "At a charge of +2, its 2 nearest In (at first 2.16 Å away) move about 0.1 Å outwards, and its nearest Sr (at first 2.49 Å away) moves about 0.05 Å outwards. At a charge of +1, with one unpaired electron and 50% of the atoms' spin on two In and three O, its 2 nearest In (at first 2.16 Å away) move about 0.05 Å inwards, and its nearest Sr (at first 2.49 Å away) moves about 0.05 Å outwards. At a charge of 0, its 2 nearest In (at first 2.16 Å away) move about 0.25 Å inwards, and its nearest Sr (at first 2.49 Å away) moves about 0.05 Å outwards.", "These energies put the crystal 35 meV per atom above its competing phases of other formulas, so it is taken as level with them, which narrows the chemical potentials' range or fixes them.", "At a charge of +1 the defect can capture a hole from the valence-band top, which frees 2.46 eV. The atoms then move, by 3.3 amu^½ Å in mass-weighted distance, and give 0.97 eV to phonons, so the emission peaks at 1.49 eV. Of that relaxation, 0.27 eV is the correction for the cell's size, mostly for the ions' polarisation beyond it. The motion and its forces are only those within the cell. By the forces that set off that motion, the phonons' mean energy is 44 meV, and so the Huang–Rhys factor is 22. That makes the band 0.49 eV wide at half its height in the cold, and 0.59 eV at 300 K. The two states' parabolas cross 0.57 eV up, which is the classical barrier to capture without light. Any error in HSE06's gap passes into these energies. Stiff modes rule the phonons' mean energy, so the Huang–Rhys factor is a lower bound. The hole is taken from its band's edge, though by this method it first traps itself in this crystal, by 0.48 eV, which would lower the zero-phonon line by as much. In our tests in GaN, this method's emission peaks were 0.15 to 0.9 eV too low.", "No run was made at a negative charge, since the search stops where PBEsol shows no level of the defect's own for more electrons, so such a state isn't ruled out.", "O₂ is taken as no richer than at 1000 K and 1 bar, and all else is at 0 K. With the Fermi level less than 1.77 eV above the valence-band top its energy is below zero, so it would form until it had pushed the Fermi level back.", "The charge +1 is stable by only 0.12 eV, which is within this method's error, so it may not be stable at all. HSE06 often makes so wide a gap too narrow, by a few tenths of an eV or, in the widest, by over 2 eV, so levels may lie further from one edge or both than is given, and one just inside the true gap may be missed. The edges' error also passes into the formation energies of charged states, and of those with a shallow or localised carrier."]}, "run_times": {"this_property": ["Our DFT code, r²SCAN single point (28 atoms, 24 k-points): 27 s on 4 vCPUs (Intel Xeon 6975P-C).", "Our DFT code, HSE06 single point with band energies (28 atoms, 18 k-points, bands at 1 k-point): 2.5 min on 16 vCPUs (AMD EPYC).", "Our DFT code, r²SCAN single point with band energies (28 atoms, 75 k-points, bands at 4 k-points): 16 s on 4 vCPUs (AMD EPYC 9R05).", "Our DFT code, r²SCAN DFPT Γ-point phonons, permittivity and Born charges with their ground state (28 atoms, 24 k-points, further k-points of its own for the field's response): 7.1 min on 4 vCPUs (Intel Xeon 6975P-C).", "pydefect, finite-size charge corrections, 10 runs: 2 to 4 s each on 4 vCPUs (AMD EPYC), summing to 28 s.", "Its runs, timed or not, include those on the perfect crystal, and any on an element, but not those behind its hull of competing phases."]}}